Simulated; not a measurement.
{"formula": "AgPt(SO4)2", "space_group": "C2/m", "property": "orbital make-up of the electronic states", "method": {"name": "r²SCAN, with Löwdin's projections of the states", "program": "our DFT code", "known_error": "In our tests on 61 crystals, our DFT code and VASP agreed within 0.05 eV on a centre and 1 point on a share nine times in ten, but another choice of orbitals often changes a share by 10 to 60% of itself, and typically moves a centre by 0.1 eV, or by 0.3 for an early metal's d and 0.7 for a metal's p."}, "notes": ["Our DFT code projects the states on free atoms' orbitals, made orthogonal by Löwdin's method, and our own script averages over energy, so counts and shares are approximate.", "A shell's centre is the mean energy of the middle 80% of its filled states, over all its element's atoms, and its marks are the means around their 10% and 90% points. Its count includes its share of the bonds, so a formally empty shell has one too.", "What a shell has below the lowest energy that is counted, as in the 2s bands of N, O and F, is left out, so its count can be short.", "Energies are from the valence-band top, and states are counted down to −12 eV. A shell may have gaps between its marks, so its centre is a mean and needn't be a level. Weight in a distant band can pull a mark far out, and the centre too.", "The shares of the highest filled and the lowest empty state are means over any states that are degenerate with them. Those within 0.3 eV can differ, since a flatter band nearby can outweigh that state.", "The rest of the states lies in shells that aren't named, such as most elements' outer s, or in no orbital, as between the atoms. Most metals' empty p shells aren't projected on, so their neighbours' counts and shares take in part of that weight.", "These states are calculated without spin–orbit coupling, which would split Pt 5d.", "The remaining notes are on the crystal's structure and ground state.", "The magnetic orders were compared without spin–orbit coupling, which is strong on Pt, and can change which is lowest.", "r²SCAN can choose the wrong magnetic order, or give one to a crystal that really has none."], "caution": "The crystal's structure or ground state is in some doubt; see the notes after the results.", "values": {"filled_shells": {"Ag 4d": {"electrons_per_atom": 9.9, "centre_eV": -1.09, "lower_mark_eV": -2.5, "upper_mark_eV": -0.4}, "Pt 5d": {"electrons_per_atom": 8.0, "centre_eV": -2.91, "lower_mark_eV": -7.2, "upper_mark_eV": -0.7}, "S 3p": {"electrons_per_atom": 1.3, "centre_eV": -7.46, "lower_mark_eV": -9.0, "upper_mark_eV": -3.8}, "O 2p": {"electrons_per_atom": 4.8, "centre_eV": -4.46, "lower_mark_eV": -8.6, "upper_mark_eV": -1.6}}, "shares_within_0.3_eV_of_the_valence_band_top_percent": {"O 2p": 34, "Ag 4d": 34, "Pt 5d": 25, "S 3p": 1, "the rest": 5}, "shares_within_0.3_eV_of_the_conduction_band_bottom_percent": {"Pt 5d": 62, "O 2p": 23, "S 3p": 2, "Ag 4d": 1, "the rest": 11}, "shares_of_the_highest_filled_state_percent": {"O 2p": 38, "Ag 4d": 35, "Pt 5d": 21, "S 3p": 1, "the rest": 5}, "shares_of_the_lowest_empty_state_percent": {"Pt 5d": 66, "O 2p": 19, "S 3p": 3, "the rest": 12}}, "structure": {"cell": {"a": 8.401, "b": 5.118, "c": 7.344, "beta": 92.7}, "sites": [["Ag", "2a", 0, 0, 0], ["Pt", "2c", 0, 0, 0.5], ["S", "4i", 0.3643, 0, 0.2839], ["O", "4i", 0.2816, 0, 0.1075], ["O", "4i", 0.2702, 0, 0.4447], ["O", "8j", 0.0253, 0.2611, 0.7091]], "relaxed_in": "r²SCAN", "starting_structure": "a calculated one, made by putting other elements into a structure from the Materials Project or the Crystallography Open Database and relaxing it with the learned potential PET-OMat"}, "ground_state": {"method": "r²SCAN", "program": "our DFT code", "energy_above_hull_meV_per_atom": 22, "magnetic_order": "antiferromagnetic"}, "notes_on_the_results": {"notes": ["The remaining notes are on the crystal's structure and ground state.", "Without a U, the gap in r²SCAN of a compound with moments on an open d shell can be several times too narrow."]}, "run_times": {"this_property": ["Our DFT code, r²SCAN single point with density of states (24 atoms, 100 k-points, 1,152-point k-mesh for the density of states, spin-polarised): 78 s on 16 vCPUs (AMD EPYC)."]}}